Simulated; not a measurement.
{"formula": "SrRuGa3", "space_group": "C2/m", "property": "Bader charges", "method": {"name": "r²SCAN, with Bader's analysis of the density", "program": "our DFT code", "known_error": "In our tests on over 100 crystals, our DFT code's and VASP's mean charges of an element differed by 0.01 e in the median, and by about 0.3 e at most, in perchlorates, where our DFT code's match a calculation with all the electrons."}, "notes": ["Sites are numbered by element in the order of the structure's list, and are given only where an element's atoms differ by 0.05 e or more.", "A Bader charge is not an oxidation state: in a salt it's usually smaller, and in an alloy it also counts how the atoms share the space.", "Our own script averages the atoms' charges, and gives any maximum of the density on a bond between two like atoms of a non-metal or metalloid to those atoms.", "Electrons between the atoms, as in an electride, count as an atom's unless the density has a maximum there."], "caution": "The crystal's structure or ground state is in some doubt; see the notes after the results.", "structure": {"cell": {"a": 12.354, "b": 6.466, "c": 5.055, "beta": 89.67}, "sites": [["Sr", "4i", 0.1529, 0, 0.4883], ["Ru", "4i", 0.3849, 0, 0.8584], ["Ga", "4e", 0.25, 0.25, 0], ["Ga", "4g", 0, 0.1869, 0], ["Ga", "4i", 0.4168, 0, 0.3585]], "relaxed_in": "r²SCAN", "starting_structure": "a calculated one from the Alexandria database"}, "values": {"mean_charges_e": {"Sr": 1.33, "Ru": -0.94, "Ga": -0.13}, "charges_of_unlike_sites_e": {"Ga1": -0.07, "Ga2": -0.33, "Ga3": 0.01}, "mean_basin_volumes_Å3": {"Sr": 19.3, "Ru": 21.5, "Ga": 20.1}}, "ground_state": {"method": "r²SCAN", "program": "our DFT code", "energy_above_hull_meV_per_atom": 10, "magnetic_order": "none"}, "notes_on_the_results": {"notes": ["The remaining notes are on the crystal's structure and ground state.", "The ground state's bands, in r²SCAN, touch or overlap only slightly, and that functional can close a real gap."]}, "run_times": {"this_property": ["Our DFT code, r²SCAN single point with Bader charges (10 atoms, 448 k-points): 20 s on 16 vCPUs (AMD EPYC)."]}}